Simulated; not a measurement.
{"formula": "Cs2LaNdSe4", "space_group": "P2/m", "property": "effective masses", "method": {"name": "r²SCAN+rVV10 without spin–orbit coupling or phonons, as the bare bands' conductivity masses, averaged over each edge's carriers at 300 K", "program": "Our DFT code and BoltzTraP2 26.3.1", "known_error": "We have no test with 4f electrons in the core, and in our tests against HSE06 with spin–orbit coupling, r²SCAN's mean masses were 8% off for the electrons of 12 semiconductors and 13% off for the holes of nine, which were mostly too light."}, "notes": ["A carrier's mass is the harmonic mean over directions.", "The distance to the next band is the least at one k-point, among the states within 0.1 eV of the edge.", "Real 4f levels, which are left out, can lie within the gap, and then take the place of a band edge.", "Coordinates of k are in the reciprocal axes of the conventional cell.", "The remaining notes are on the crystal's structure and ground state.", "Nd is calculated as trivalent, with its 4f electrons held in the core, so their moment and levels are left out. Its PAW file is pslibrary's, regenerated with an added f projector that was set by agreement with VASP.", "The gap in r²SCAN+rVV10 is usually too narrow, but the 4f levels that are left out, above all Pr's and Tb's, can really lie inside a wide gap, and make the real one narrower still."], "structure": {"cell": {"a": 7.625, "b": 4.402, "c": 8.711, "beta": 106.95}, "sites": [["Cs", "1a", 0, 0, 0], ["Cs", "1e", 0.5, 0.5, 0], ["La", "1f", 0, 0.5, 0.5], ["Nd", "1g", 0.5, 0, 0.5], ["Se", "2m", 0.235, 0, 0.6932], ["Se", "2n", 0.2729, 0.5, 0.3077]], "relaxed_in": "r²SCAN+rVV10", "starting_structure": "a calculated one from the Alexandria database"}, "values": {"electron_mass_mₑ": 0.56, "electron_masses_by_direction_mₑ": {"along b": 0.52, "at 9° from a": 0.53, "at 9° from the normal to the ab plane": 0.64}, "electron_density_of_states_mass_mₑ": 0.98, "effective_density_of_conduction_states_at_300_K_per_cm3": 2.4e+19, "conduction_bottom_at": "zone-boundary point k = (0.5, 0.5, −0.5)", "distance_to_the_next_conduction_band_eV": 0.02, "hole_mass_mₑ": 0.97, "hole_masses_by_direction_mₑ": {"along a": 0.71, "along b": 0.71, "normal to the ab plane": 3.5}, "hole_density_of_states_mass_mₑ": 1.7, "effective_density_of_valence_states_at_300_K_per_cm3": 5.8e+19, "valence_top_at": "Γ", "distance_to_the_next_valence_band_eV": 0.0}, "ground_state": {"method": "r²SCAN+rVV10", "program": "our DFT code", "energy_above_hull_meV_per_atom": 2, "magnetic_order_without_4f_moments": "none"}, "notes_on_the_results": {"notes": ["The conduction band comes within 0.02 eV of its bottom at Γ too.", "Two bands meet at the valence top, to within 5 meV."]}, "run_times": {"this_property": ["Our DFT code, r²SCAN+rVV10 single point with band energies, 6 runs (8 atoms, 36 k-points): from 12 s (bands at 63 k-points) to 20 s (bands at 281 k-points) on 16 vCPUs (Intel Xeon), summing to 92 s.", "BoltzTraP2, band interpolation and Boltzmann transport (8 atoms, 7 bands, 668 irreducible k-points): 33 s on 4 vCPUs (AMD EPYC).", "Together these used 27 vCPU-minutes."]}}